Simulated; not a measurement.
{"formula": "Li2AcInO4", "space_group": "I-42m", "property": "relaxed structure and formation energy", "method": {"name": "r²SCAN", "program": "dft", "known_error": "On oxides and halides in our tests, it missed measured formation enthalpies by 0.07 eV per atom and volumes by 1% on average."}, "notes": ["A learned potential took the relaxation's first steps, and DFT finished it. No distortion of lower symmetry was looked for, except any that an order of spins or orbitals brings, so the crystal may be unstable against one.", "The values with spin–orbit coupling rest on a further run, with no atom moved. All the others leave it out.", "The hull is built from a list of measured and predicted phases of these elements, in the same method. Most of those were relaxed by a learned potential and then loosely by DFT, which in a few left the potential's cell as it was.", "The formation energy is relative to bcc Li, tetragonal In, fcc Ac and O₂ molecules.", "Our list of phases has no other structure of this formula, so none was compared.", "Actinium has no stable isotope, so this crystal is radioactive.", "The gap in r²SCAN is typically 20 to 30% too narrow, by our tests.", "With spin–orbit coupling a gap in r²SCAN is usually too narrow, so it needn't be nearer the real one than the gap without."], "values": {"formation_energy_eV_per_atom": -2.43, "energy_above_hull_meV_per_atom": 57, "cohesive_energy_eV_per_atom": 4.98, "band_gap_eV": 3.28, "gap_is_direct": true, "least_direct_gap_eV": 3.28, "density_g_per_cm3": 6.61, "volume_Å3_per_atom": 13.17, "magnetic_order": "none", "formation_energy_with_spin_orbit_eV_per_atom": -2.428, "band_gap_with_spin_orbit_eV": 3.09, "least_direct_gap_with_spin_orbit_eV": 3.09, "dimensions_of_bonding": 3, "is_polar": false, "nearest_neighbours_Å": {"Li–O": 2.04, "In–O": 2.07, "Ac–O": 2.5}, "neighbours": {"Li": "4 O at 2.04 Å [LiO₄, with angles of 94 and 149°]", "In": "4 O at 2.07 Å [InO₄ tetrahedron]", "Ac": "8 O (4 at 2.50 and 4 at 2.85 Å) [distorted AcO₈ triangular dodecahedron]", "O": "2 Li at 2.04 Å, 1 In at 2.07 Å and 2 Ac at 2.50 and 2.85 Å"}, "shortest_distances_of_other_pairs_Å": {"Li–In": 3.26, "Li–Ac": 3.26, "Li–Li": 3.48, "In–Ac": 3.48}, "lowest_mixture_of_other_formulas": [{"formula": "AcInO3", "space_group": "Pnma", "share_of_atoms": 0.625, "formation_energy_eV_per_atom": -2.79, "structure_is_by_analogy": true}, {"formula": "Li2O", "space_group": "Fm-3m", "share_of_atoms": 0.375, "formation_energy_eV_per_atom": -1.982, "structure_is_from": "the Materials Project"}], "energy_above_that_mixture_meV_per_atom": 57}, "structure": {"cell": {"a": 5.499, "c": 6.969}, "sites": [["Li", "4d", 0, 0.5, 0.25], ["In", "2a", 0, 0, 0], ["Ac", "2b", 0, 0, 0.5], ["O", "8i", 0.2173, 0.2173, 0.1711]], "relaxed_in": "r²SCAN", "before_relaxation": {"source": "a calculated one from the Alexandria database", "space_group": "I-42m", "cell": {"a": 5.542, "c": 7.066}, "sites": [["Li", "4d", 0, 0.5, 0.25], ["In", "2a", 0, 0, 0], ["Ac", "2b", 0, 0, 0.5], ["O", "8i", 0.2197, 0.2197, 0.1683]]}}, "notes_on_the_results": {"notes": ["Through its 4 O, Li shares edges with 4 Ac, and corners with 4 Li (Li–O–Li 145°) and 4 In. Through its 4 O, In shares edges with 2 Ac, and corners with 8 Li and 4 Ac. Through its 8 O, Ac shares edges with 8 Li and 2 In, and corners with 4 In and 8 Ac.", "No moments survive from a start with parallel spins.", "The band gap is direct, at Γ."]}, "run_times": {"relaxation_and_ground_state": ["The learned potential PET-MAD, first guess at the structure, which DFT may not use (8 atoms): 9 s on 4 vCPUs (Intel Xeon).", "r²SCAN single point, 3 runs (8 atoms): from 7 s (75 k-points) to 31 s (5×5×5 k-mesh, spin-polarised) on 4 vCPUs (Intel Xeon), summing to 53 s.", "r²SCAN relaxation (8 atoms, 5×5×5 k-mesh, 6 steps): 29 s on 4 vCPUs (Intel Xeon).", "r²SCAN single point with band energies, 2 runs (8 atoms, 5×5×5 k-mesh): 9 s (bands at 3 k-points) and 17 s (bands at 59 k-points) on 4 vCPUs (Intel Xeon).", "r²SCAN+SOC single point with band energies (8 atoms, 75 k-points, bands at 7 k-points): 27 s on 4 vCPUs (Intel Xeon).", "r²SCAN+SOC single point with band energies (8 atoms, 75 k-points, with a search for the band edges over many further k-points): 22 s on 16 vCPUs (Intel Xeon).", "Together these used 15 vCPU-minutes."]}}